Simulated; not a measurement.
{"material": "amorphous SiO₂/largely crystalline HfO₂ with an oxide layer of 50% Ca and 50% Nb, at 3.6×10¹⁴ cations/cm²", "family": "thinner and thicker dipole layers between amorphous silica and largely crystalline hafnia", "design": {"dopant": "Ca", "codopant": "Nb", "share": 50, "cations": 4}, "added_cations_1e14_per_cm2": {"Ca": 1.81, "Nb": 1.81}, "method": "Learned potentials made this structure. NEP89 quenched the two films, and PET-MAD relaxed them, and then, with every mass set to 25 u, melted the middle of the stack at 5000 K, held it at 3200 K for 4.5 ps, cooled it to 1400 K in 9 ps and then to 100 K, and relaxed it. r²SCAN at 500 eV (PAW, Γ point, dipole correction) then relaxed it for up to 12 steps, towards 0.12 eV/Å. Atoms tagged 0 stayed where the potentials put them, and those tagged 2 moved as one body. The undoped stacks' and crystalline oxides' values were calculated beforehand in the DFT code, with the same PAW files. A threshold shift is the vacuum step of a blank, which is the same stack with a layer of HfO₂, less this stack's. The blank's layer has as many cations as this one. What HSE06 adds to the blank is taken from a blank with eight. No cell was tested for whether bonds still join the silica to the hafnia.", "check_against_measurements": "At this dose the method failed its check. With La, Al and Y, mean shifts from the blank were 0.165 V off, where predicting no shift gives 0.166, though the three came out in the measured order. From the stack with no layer, which wasn't the check's zero, they were 0.05 V off. The measured values were interpolated or scaled from other doses, and the other elements and quantities are unchecked at this one. No measured shift was compared for Ca. No measured shift was compared for Nb.", "limits": "There is no silicon channel, gate metal or fixed charge, and the layer was put at the interface by hand. The potentials have no explicit long-range electrostatics. PET-MAD's energies favour large dipoles more than r²SCAN's do, so it probably exaggerates differences between layers. The slab's free faces can set its gap. The melt's height is fixed by an assumed volume for each oxide, which the added thickness mostly repeats.", "note": "This is one small glass. Its step scatters from glass to glass by 0.6 to 1.2 V, depending on the layer, so only the mean of many is a prediction. A state's shares are as the DFT code divides it among the atoms, and another division would give other shares.", "zero_of_the_shifts": "The blank only adds HfO₂ to HfO₂, which should shift nothing, yet its vacuum step lies 0.21 ± 0.05 V from that of the stack with no layer, for an unknown cause. So the zero of these shifts is unsure by about that much, and those from the blank were mostly more negative than the measured ones.", "threshold_shift_of_all_cells_V": {"mean": -0.224, "standard_error": 0.067, "cells": 128, "mean_from_the_stack_with_no_layer": -0.011}, "r2SCAN": {"vacuum_step_hafnia_less_silica_eV": -1.511, "slab_gap_eV": 3.527, "highest_filled_state_shares": {"O": 0.96, "Si": 0.0, "Hf": 0.04, "Ca": 0.0, "Nb": 0.0}, "lowest_empty_state_shares": {"O": 0.32, "Si": 0.01, "Hf": 0.04, "Ca": 0.0, "Nb": 0.63}, "threshold_shift_V": -0.964, "largest_force_left_eV_per_angstrom": 0.091, "dopants": {"Ca": {"effective_coordination_number": 4.15, "oxygen_bond_angstrom": 2.285, "share_of_its_oxygens_on_Si": 0.33, "share_of_its_oxygens_on_Hf": 0.78}, "Nb": {"effective_coordination_number": 4.79, "oxygen_bond_angstrom": 1.935, "share_of_its_oxygens_on_Si": 0.2, "share_of_its_oxygens_on_Hf": 0.8}}, "Si_O_Si_bridges": 43, "oxygens_on_one_Si": 10, "O_O_bonds": 0}, "structure_from_the_learned_potentials": {"cell_angstrom": [10.5, 10.5, 28.0], "elements": "O O O O O O Si Si Si O O O Si O Si Si Si Si O O O O O Si O O O Si O O Si O O O Si O O O Si O O Si O O O O O Si Si O Si O O O O O Si O O Si O Si O Si Si Si O O Si O O O O Hf Hf O Hf Hf O O Hf O O O Hf O O O O O O O Hf O Hf O O O O O Hf Hf O O O Hf Hf Hf O Hf O Hf O O O Hf O Hf O O O O O Hf O O O O O Hf O O Hf O Hf O O O Hf O O Hf Hf O Ca O O O O Ca O O Nb Nb O", "tags": "11001100000011010001100001110101101101101100000100001011100001010101011112222112122221212122212121222122211211112112121221211112221211111111221211111111111", "positions_angstrom": [[2.531, 5.302, 15.209], [3.368, 5.5, 10.671], [2.245, 6.961, 6.002], [9.739, 0.756, 5.215], [0.879, 1.237, 11.192], [7.14, 10.022, 10.188], [4.377, 3.445, 6.783], [8.325, 4.834, 6.564], [2.793, 5.748, 6.93], [3.972, 4.904, 6.151], [1.731, 2.239, 8.854], [9.006, 8.667, 5.543], [3.964, 9.368, 11.206], [2.467, 9.681, 11.71], [6.05, 4.673, 8.792], [6.857, 1.881, 13.494], [5.438, 9.182, 6.62], [8.047, 7.608, 6.34], [8.058, 1.578, 6.986], [2.87, 2.974, 11.011], [3.979, 7.986, 10.382], [2.16, 9.079, 7.753], [0.265, 2.458, 6.792], [9.608, 6.411, 8.575], [4.755, 3.789, 8.344], [7.092, 3.762, 9.644], [3.448, 4.335, 13.05], [0.959, 10.113, 11.333], [3.973, 8.956, 5.944], [8.253, 4.426, 11.843], [6.451, 1.424, 6.864], [7.068, 2.132, 11.891], [0.41, 3.515, 14.162], [10.213, 9.863, 7.422], [9.786, 4.906, 11.33], [0.231, 3.708, 10.679], [1.187, 9.284, 5.345], [5.618, 6.073, 9.457], [7.385, 8.338, 15.594], [9.506, 5.06, 7.676], [9.493, 6.008, 10.142], [3.806, 4.193, 11.494], [5.422, 9.258, 8.263], [1.712, 4.614, 7.402], [3.032, 2.526, 6.67], [6.487, 8.022, 6.213], [5.645, 2.652, 6.152], [4.07, 6.564, 9.671], [9.346, 2.083, 6.126], [3.34, 6.514, 8.243], [2.411, 8.58, 6.217], [6.914, 4.845, 7.411], [4.898, 9.162, 12.528], [8.411, 7.38, 7.949], [0.527, 9.463, 9.904], [8.097, 2.512, 14.324], [1.403, 2.578, 10.426], [0.404, 7.352, 8.346], [8.251, 6.157, 5.627], [1.647, 2.975, 7.424], [6.047, 0.08, 6.06], [5.456, 9.801, 13.895], [5.942, 1.275, 8.397], [6.976, 3.605, 11.227], [10.173, 9.781, 5.802], [5.867, 10.42, 9.329], [8.738, 3.546, 5.642], [4.55, 0.075, 10.322], [0.667, 8.96, 8.366], [5.435, 4.087, 11.506], [10.435, 9.616, 12.507], [7.04, 7.065, 16.56], [3.996, 4.168, 17.007], [2.074, 4.466, 21.252], [9.071, 4.46, 21.258], [0.322, 0.324, 20.961], [0.327, 7.049, 22.354], [7.363, 8.127, 18.619], [5.527, 9.272, 19.06], [7.325, 5.575, 20.974], [7.234, 4.226, 14.943], [7.325, 0.326, 20.967], [5.576, 5.906, 22.785], [0.306, 3.046, 20.77], [3.823, 1.796, 22.353], [7.09, 4.084, 16.881], [2.072, 0.656, 22.77], [2.17, 4.124, 18.906], [5.571, 3.094, 22.738], [1.768, 6.961, 18.482], [2.082, 8.349, 22.717], [3.841, 8.298, 20.765], [0.318, 1.798, 22.352], [5.685, 2.833, 14.129], [3.832, 7.051, 22.353], [8.789, 5.423, 14.771], [9.078, 8.346, 22.73], [2.739, 2.446, 15.239], [2.078, 5.909, 22.776], [2.066, 3.096, 22.72], [5.577, 9.711, 21.249], [0.243, 8.227, 18.653], [9.074, 0.651, 22.778], [3.826, 0.326, 20.959], [5.582, 8.348, 22.728], [7.516, 3.276, 18.704], [3.17, 0.423, 16.062], [5.577, 4.46, 21.261], [9.154, 9.72, 19.043], [3.841, 3.006, 18.676], [8.59, 8.402, 14.513], [5.637, 5.662, 17.3], [5.568, 0.651, 22.776], [9.552, 0.407, 15.112], [3.388, 9.199, 16.818], [7.321, 1.797, 22.36], [8.559, 1.813, 18.026], [9.073, 9.71, 21.251], [0.55, 1.522, 16.946], [9.08, 5.904, 22.782], [3.831, 3.047, 20.772], [6.771, 0.244, 13.506], [3.829, 5.573, 20.968], [0.057, 9.057, 14.634], [1.604, 0.014, 14.725], [5.573, 4.001, 19.044], [4.514, 0.292, 14.676], [9.064, 3.094, 22.736], [7.319, 3.044, 20.775], [2.075, 9.715, 21.245], [9.102, 7.163, 18.622], [0.323, 5.572, 20.968], [3.699, 8.413, 18.576], [0.454, 4.894, 16.585], [9.306, 0.175, 17.17], [6.142, 6.607, 18.912], [2.034, 9.45, 19.182], [3.812, 1.364, 17.733], [2.256, 5.49, 17.28], [3.965, 6.713, 17.38], [0.321, 8.297, 20.768], [7.329, 7.051, 22.36], [0.582, 1.753, 15.004], [7.331, 8.295, 20.77], [8.153, 9.531, 11.96], [10.493, 5.575, 12.597], [5.442, 5.179, 15.112], [8.977, 4.37, 19.164], [6.013, 8.581, 14.766], [0.153, 3.186, 18.389], [0.08, 9.081, 16.77], [7.652, 9.441, 16.805], [3.787, 4.012, 14.836], [0.139, 5.361, 14.604], [0.702, 7.191, 14.687]]}, "structure_after_r2SCAN": {"cell_angstrom": [10.5, 10.5, 28.0], "elements": "O O O O O O Si Si Si O O O Si O Si Si Si Si O O O O O Si O O O Si O O Si O O O Si O O O Si O O Si O O O O O Si Si O Si O O O O O Si O O Si O Si O Si Si Si O O Si O O O O Hf Hf O Hf Hf O O Hf O O O Hf O O O O O O O Hf O Hf O O O O O Hf Hf O O O Hf Hf Hf O Hf O Hf O O O Hf O Hf O O O O O Hf O O O O O Hf O O Hf O Hf O O O Hf O O Hf Hf O Ca O O O O Ca O O Nb Nb O", "tags": "11001100000011010001100001110101101101101100000100001011100001010101011112222112122221212122212121222122211211112112121221211112221211111111221211111111111", "positions_angstrom": [[2.467, 5.33, 15.164], [3.359, 5.485, 10.64], [2.245, 6.961, 6.002], [9.739, 0.756, 5.215], [0.881, 1.24, 11.189], [7.099, 10.031, 10.209], [4.377, 3.445, 6.783], [8.325, 4.834, 6.564], [2.793, 5.748, 6.93], [3.972, 4.904, 6.151], [1.731, 2.239, 8.854], [9.006, 8.667, 5.543], [3.939, 9.375, 11.192], [2.439, 9.668, 11.697], [6.05, 4.673, 8.792], [6.812, 1.913, 13.506], [5.438, 9.182, 6.62], [8.047, 7.608, 6.34], [8.058, 1.578, 6.986], [2.885, 2.954, 11.013], [3.99, 7.98, 10.392], [2.16, 9.079, 7.753], [0.265, 2.458, 6.792], [9.608, 6.411, 8.575], [4.755, 3.789, 8.344], [7.085, 3.753, 9.639], [3.428, 4.377, 13.024], [0.937, 10.117, 11.326], [3.973, 8.956, 5.944], [8.264, 4.424, 11.816], [6.451, 1.424, 6.864], [7.041, 2.148, 11.904], [0.344, 3.542, 14.135], [10.213, 9.863, 7.422], [9.794, 4.908, 11.32], [0.255, 3.719, 10.683], [1.187, 9.284, 5.345], [5.622, 6.074, 9.459], [7.34, 8.365, 15.569], [9.506, 5.06, 7.676], [9.496, 6.009, 10.135], [3.804, 4.193, 11.48], [5.422, 9.258, 8.263], [1.712, 4.614, 7.402], [3.032, 2.526, 6.67], [6.487, 8.022, 6.213], [5.645, 2.652, 6.152], [4.071, 6.563, 9.669], [9.346, 2.083, 6.126], [3.34, 6.514, 8.243], [2.411, 8.58, 6.217], [6.914, 4.845, 7.411], [4.87, 9.208, 12.516], [8.411, 7.38, 7.949], [0.509, 9.474, 9.894], [8.041, 2.558, 14.341], [1.414, 2.578, 10.426], [0.404, 7.352, 8.346], [8.251, 6.157, 5.627], [1.647, 2.975, 7.424], [6.047, 0.08, 6.06], [5.416, 9.833, 13.888], [5.942, 1.275, 8.397], [6.972, 3.612, 11.222], [10.173, 9.781, 5.802], [5.843, 10.425, 9.328], [8.738, 3.546, 5.642], [4.508, 0.078, 10.291], [0.667, 8.96, 8.366], [5.437, 4.113, 11.502], [10.406, 9.626, 12.494], [6.987, 7.099, 16.54], [3.928, 4.207, 16.969], [1.996, 4.529, 21.222], [8.993, 4.522, 21.228], [0.244, 0.387, 20.931], [0.249, 7.112, 22.324], [7.278, 8.193, 18.591], [5.452, 9.362, 19.036], [7.247, 5.638, 20.944], [7.177, 4.274, 14.936], [7.247, 0.388, 20.938], [5.498, 5.968, 22.755], [0.228, 3.109, 20.74], [3.745, 1.859, 22.324], [7.029, 4.139, 16.867], [1.994, 0.719, 22.741], [2.103, 4.197, 18.878], [5.493, 3.157, 22.708], [1.681, 7.01, 18.432], [2.004, 8.412, 22.687], [3.763, 8.361, 20.735], [0.24, 1.86, 22.323], [5.621, 2.852, 14.125], [3.754, 7.114, 22.323], [8.735, 5.459, 14.743], [9.0, 8.409, 22.701], [2.686, 2.475, 15.202], [2.0, 5.972, 22.747], [1.988, 3.159, 22.69], [5.5, 9.774, 21.219], [0.168, 8.282, 18.633], [8.996, 0.714, 22.748], [3.749, 0.388, 20.929], [5.504, 8.41, 22.698], [7.438, 3.307, 18.676], [3.121, 0.461, 16.051], [5.499, 4.523, 21.231], [9.103, 9.8, 19.012], [3.767, 3.073, 18.648], [8.552, 8.428, 14.5], [5.566, 5.712, 17.286], [5.491, 0.714, 22.746], [9.501, 0.444, 15.074], [3.373, 9.243, 16.796], [7.243, 1.86, 22.33], [8.484, 1.862, 17.98], [8.995, 9.773, 21.221], [0.486, 1.556, 16.922], [9.002, 5.967, 22.752], [3.753, 3.11, 20.742], [6.736, 0.277, 13.53], [3.751, 5.636, 20.939], [0.028, 9.08, 14.63], [1.561, 0.035, 14.726], [5.498, 4.078, 19.018], [4.473, 0.316, 14.678], [8.987, 3.157, 22.706], [7.241, 3.107, 20.745], [1.998, 9.778, 21.215], [9.013, 7.24, 18.621], [0.246, 5.635, 20.938], [3.638, 8.447, 18.551], [0.388, 4.912, 16.562], [9.244, 0.226, 17.132], [6.019, 6.705, 18.886], [1.974, 9.501, 19.143], [3.744, 1.434, 17.716], [2.183, 5.538, 17.239], [3.888, 6.751, 17.337], [0.243, 8.36, 20.738], [7.252, 7.114, 22.33], [0.533, 1.783, 14.979], [7.253, 8.358, 20.74], [8.114, 9.539, 11.983], [10.474, 5.609, 12.586], [5.381, 5.217, 15.094], [8.887, 4.401, 19.132], [5.972, 8.598, 14.736], [0.08, 3.238, 18.362], [0.021, 9.123, 16.746], [7.589, 9.488, 16.765], [3.741, 4.045, 14.812], [0.09, 5.385, 14.583], [0.66, 7.216, 14.703]]}, "run_times": ["melt and quench of 2 cells with the learned potential PET-MAD, 64 runs (155 atoms): 2,238 to 5,243 s each on 4 vCPUs (AMD EPYC, Intel Xeon).", "r²SCAN relaxation, 128 runs (155 atoms): 98 to 640 s each on 16 vCPUs (AMD EPYC, Intel Xeon).", "HSE06 single point, 4 runs (155 atoms): 400 to 647 s each on 16 vCPUs (AMD EPYC)."]}